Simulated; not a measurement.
{"formula": "C12H24N2O6S2V", "space_group": "P1", "property": "Bader charges", "method": {"name": "r²SCAN+rVV10, with Bader's analysis of the density", "program": "our DFT code", "known_error": "In our tests on over 100 crystals, our DFT code's and VASP's mean charges of an element differed by 0.01 e in the median, and by about 0.3 e at most, in perchlorates, where our DFT code's match a calculation with all the electrons."}, "notes": ["Sites are numbered by element in the order of the structure's list, and are given only where an element's atoms differ by 0.05 e or more.", "A Bader charge is not an oxidation state: in a salt it's usually smaller, and in an alloy it also counts how the atoms share the space.", "Our own script averages the atoms' charges, and gives any maximum of the density on a bond between two like atoms of a non-metal or metalloid to those atoms.", "The remaining notes are on the crystal's structure and ground state.", "Without a U, the gap in r²SCAN+rVV10 of a compound with moments on an open d shell can be several times too narrow.", "r²SCAN+rVV10 can choose the wrong magnetic order, or give one to a crystal that really has none."], "caution": "The crystal's structure or ground state is in some doubt; see the notes after the results.", "values": {"mean_charges_e": {"N": -1.14, "H": 0.14, "V": 2.07, "C": 0.35, "O": -1.19, "S": -0.04}, "charges_of_unlike_sites_e": {"H1": 0.04, "H2": 0.04, "H3": 0.43, "H4": 0.03, "H5": 0.07, "H6": 0.06, "H7": 0.04, "H8": 0.09, "H9": 0.06, "H10": 0.06, "H11": 0.07, "H12": 0.04, "H13": 0.65, "H14": 0.07, "H15": 0.09, "H16": 0.65, "H17": 0.03, "H18": 0.04, "H19": 0.04, "H20": 0.03, "H21": 0.07, "H22": 0.41, "H23": 0.08, "H24": 0.08, "C1": -0.1, "C2": 0.02, "C3": 0.32, "C4": 0.31, "C5": 1.69, "C6": 0.3, "C7": -0.14, "C8": -0.14, "C9": 1.71, "C10": 0.02, "C11": 0.3, "C12": -0.1, "O1": -1.25, "O2": -1.26, "O3": -1.28, "O4": -1.27, "O5": -1.23, "O6": -0.87}, "mean_basin_volumes_Å3": {"N": 10.2, "H": 5.6, "V": 7.7, "C": 7.8, "O": 16.8, "S": 25.9}}, "structure": {"cell": {"a": 6.563, "b": 7.524, "c": 8.861, "alpha": 77.9, "beta": 77.37, "gamma": 79.05}, "sites": [["N", "1a", 0.0049, -0.0081, -0.0032], ["N", "1a", -0.0009, 0.1191, 0.2735], ["H", "1a", 0.0563, 0.8269, 0.7195], ["H", "1a", 0.0304, 0.8334, 0.2965], ["H", "1a", 0.055, 0.0267, 0.8777], ["H", "1a", 0.1295, 0.482, 0.388], ["H", "1a", 0.2657, 0.9098, 0.3013], ["H", "1a", 0.2828, 0.8123, 0.0467], ["H", "1a", 0.2953, 0.0516, 0.0157], ["H", "1a", 0.2852, 0.1935, 0.2945], ["H", "1a", 0.2805, 0.4013, 0.7156], ["H", "1a", 0.4337, 0.3913, 0.5217], ["H", "1a", 0.5185, 0.246, 0.6891], ["H", "1a", 0.4463, 0.7677, 0.7489], ["H", "1a", 0.473, 0.437, 0.1668], ["H", "1a", 0.4913, 0.6907, 0.5667], ["H", "1a", 0.6022, 0.5497, 0.7277], ["H", "1a", 0.6458, 0.5203, 0.2175], ["H", "1a", 0.6422, 0.7546, 0.943], ["H", "1a", 0.6933, 0.9795, 0.8573], ["H", "1a", 0.8743, 0.4523, 0.3803], ["H", "1a", 0.8928, 0.1702, 0.5862], ["H", "1a", 0.9658, 0.6139, 0.7972], ["H", "1a", 0.8955, 0.0969, 0.3766], ["H", "1a", 0.9354, 0.3618, 0.6512], ["H", "1a", 0.9792, 0.7082, 0.0563], ["V", "1a", 0.7987, 0.2263, 0.0712], ["C", "1a", 0.0025, 0.2691, 0.5672], ["C", "1a", 0.0291, 0.3774, 0.4002], ["C", "1a", 0.1272, 0.2592, 0.2736], ["C", "1a", 0.1276, 0.9415, 0.2447], ["C", "1a", 0.1516, 0.3852, 0.1144], ["C", "1a", 0.1952, 0.9457, 0.0698], ["C", "1a", 0.3811, 0.3124, 0.6373], ["C", "1a", 0.5603, 0.6902, 0.6681], ["C", "1a", 0.7046, 0.8637, 0.1757], ["C", "1a", 0.7678, 0.8392, 0.8968], ["C", "1a", 0.8777, 0.8397, 0.0326], ["C", "1a", 0.9147, 0.7606, 0.7604], ["O", "1a", 0.0266, 0.3805, 0.0233], ["O", "1a", 0.2835, 0.493, 0.0799], ["O", "1a", 0.61, 0.4009, 0.2085], ["O", "1a", 0.6263, 0.7297, 0.2572], ["O", "1a", 0.6402, 0.0297, 0.1996], ["O", "1a", 0.7076, 0.2876, 0.9116], ["S", "1a", 0.2432, 0.1333, 0.6218], ["S", "1a", 0.7935, 0.7978, 0.5893]], "relaxed_in": "r²SCAN+rVV10", "starting_structure": "a measured one from the Crystallography Open Database"}, "ground_state": {"method": "r²SCAN+rVV10", "program": "our DFT code", "energy_above_hull_meV_per_atom": 116, "magnetic_order": "ferromagnetic", "kind_of_order_is_decided_in_this_method": false}, "notes_on_the_results": {"notes": ["The remaining notes are on the crystal's structure and ground state.", "Its volume ends 7% smaller than in the measured structure from which it began. The calculation leaves out thermal and zero-point expansion.", "The magnetic order is undecided, since the lowest states are too close to rank with confidence."]}, "run_times": {"this_property": ["Our DFT code, r²SCAN+rVV10 single point with Bader charges (47 atoms, 100 k-points, spin-polarised): 93 s on 16 vCPUs (AMD EPYC)."]}}